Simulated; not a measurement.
{"formula": "PbFeO(BO3)", "space_group": "Pnma", "property": "relaxed structure and ground state", "method": {"name": "PBE", "program": "dft", "in_general": "The crystal is relaxed with density functional theory in a plane-wave PAW code, using PBE, a GGA functional, with spin. DFT starts from a learned potential's guess (PET-MAD or PET-OMat) where that lies near the starting structure, and from the starting structure too where the guess goes far. A few collinear magnetic orders are tried wherever a moment survives, and the relaxation keeps the starting symmetry unless such an order lowers it. All this is at 0 K, for perfectly ordered crystals, without zero-point energy, spin–orbit coupling, a Hubbard U or long-range dispersion forces.", "caveats": ["Spin–orbit coupling, which is left out, may narrow or close this gap. In our tests on 186 insulators with lead, pooled over methods from PBE and r²SCAN to hybrids and G₀W₀, it took 0.3 eV off the gap in the median, and up to 1.4."]}, "structure": {"cell": {"a": 7.068, "b": 6.015, "c": 8.591}, "sites": [["Pb", "4c", 0.0632, 0.25, 0.3514], ["Fe", "4a", 0, 0, 0], ["B", "4c", 0.2828, 0.25, 0.7653], ["O", "4c", 0.1928, 0.25, 0.9081], ["O", "4c", 0.3989, 0.25, 0.3925], ["O", "8d", 0.1697, 0.5498, 0.1933]], "relaxed_in": "PBE", "starting_structure": "a measured one from the Crystallography Open Database", "before_relaxation": {"space_group": "Pnma", "cell": {"a": 7.009, "b": 5.941, "c": 8.334}, "sites": [["Pb", "4c", 0.0562, 0.25, 0.357], ["Fe", "4a", 0, 0, 0], ["B", "4c", 0.28, 0.25, 0.7657], ["O", "4c", 0.182, 0.25, 0.9106], ["O", "4c", 0.3929, 0.25, 0.3845], ["O", "8d", 0.1697, 0.5494, 0.195]]}}, "values": {"volume_Å3_per_atom": 13.05, "density_g_per_cm3": 6.14, "formation_energy_eV_per_atom": -1.642, "band_gap_eV": 0.51, "least_direct_gap_eV": 0.51, "magnetic_order": "antiferromagnetic", "net_spin_moment_μB_per_formula_unit": 0.0, "largest_atomic_spin_moment_μB": 3.51}, "measured": ["Measured at an unlisted temperature: a = 7.009 Å, b = 5.941 Å and c = 8.334 Å (Park et al., Chemistry of Materials, 2003; COD 4000265). The relaxed volume is 5.2% larger. In the measured cell, the relaxed fractional coordinates put every atom within 0.08 Å of its measured place."], "notes_on_the_results": {"notes": ["Relaxed PbFeO(BO₃): space group Pnma, 28 atoms in the primitive cell, 13.05 Å³ per atom, 6.14 g/cm³", "Neighbours: Pb has 4 O (2 at 2.38 and 2 at 2.40 Å) [PbO₄, all to one side, with angles of 70, 77, 99 and 127°]. Fe has 6 O (2 at 1.90, 2 at 2.07 and 2 at 2.18 Å) [FeO₆ octahedron, uneven bonds, angles 82 to 98°]. B has 3 O (1 at 1.38 and 2 at 1.39 Å). O1 has 1 B at 1.38 Å and 2 Fe at 2.18 Å. O2 has 2 Fe at 1.90 Å (104° apart) and 2 Pb at 2.40 Å. O3 has 1 B at 1.39 Å, 1 Fe at 2.07 Å (B–O–Fe 128°) and 1 Pb at 2.38 Å. The shortest Fe–Fe distance is 3.01 Å, Pb–Fe 3.40 Å and Pb–Pb 3.94 Å.", "Formation energy: −1.642 eV per atom, from fcc Pb (space group Fm-3m), ferromagnetic bcc Fe (space group Im-3m), α-rhombohedral B (space group R-3m) and O₂ molecules.", "Magnetism: antiferromagnetic, with no net moment. Spins are opposed in all of the Fe–Fe pairs at 3.01 Å. The spins form alternating (010) layers, 3.0 Å apart. The moments within atomic spheres, whose radii are about 0.4 of each atom's shortest bond and so grow with it, are Fe ±3.51, O3 ±0.05 μB.", "This is the lowest state found from 15 collinear starts. On the structure relaxed from parallel spins, rougher runs with fewer k-points give the states these energies in meV per Fe, by the share of Fe–Fe pairs that are opposed: this order (all at 3.03 Å, none at 5.57 Å and none at 7.25 Å), −161; all at 3.03 Å, half at 5.57 Å and none at 7.25 Å, −149; all at 3.03 Å, half at 5.57 Å and all at 7.25 Å, −149; all at 3.03 Å, all at 5.57 Å and none at 7.25 Å, −137; parallel, 0. With each relaxed and with the full k-points, this state lies 185 meV per Fe below parallel spins. The list leaves out further states, from −101 up. In the list, the state at 0 is a metal.", "Band gap (PBE): 0.51 eV, direct, at the zone-boundary point k = (0, 0.5, 0). The valence bands are as high at the zone-boundary point k = (0.5, 0.5, 0.5), to within 0.01 eV. Spin–orbit coupling, which is left out, may narrow or close this gap. In our tests on 186 insulators with lead, pooled over methods from PBE and r²SCAN to hybrids and G₀W₀, it took 0.3 eV off the gap in the median, and up to 1.4. Here k is in the reciprocal axes of the conventional cell."]}, "run_times": {"this_calculation": ["The learned potential PET-OMat, first guess at the structure, which DFT may not use (28 atoms): 12 s on 4 vCPUs (Intel Xeon).", "PBE single point, 5 runs (28 atoms): from 13 s (48 k-points, light settings) to 26 s (64 k-points, spin-polarised, light settings) on 4 vCPUs (AMD EPYC), summing to 98 s.", "PBE single point, 15 runs (spin-polarised): from 8 s (28 atoms, 48 k-points, light settings) to 73 s (56 atoms, 24 k-points, light settings) on 16 vCPUs, summing to 5.2 min.", "PBE relaxation, 4 runs (28 atoms): from 8 s (120 k-points, 3 steps) to 30 s (120 k-points, spin-polarised, 8 steps) on 16 vCPUs (AMD EPYC), summing to 85 s.", "PBE single point with band energies, 2 runs (28 atoms, 120 k-points, spin-polarised): 26 s (bands at 57 k-points) and 67 s (bands at 132 k-points) on 16 vCPUs (AMD EPYC).", "Together these used 2.3 vCPU-hours."]}}